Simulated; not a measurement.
{"material": "amorphous B₅₈Si₄₂ oxynitride with 7% N", "nominal_atomic_percent": {"B": 21.87, "N": 4.36, "O": 57.93, "Si": 15.84}, "how_its_cells_were_made": "The learned potential PET-MAD-S 1.6 cooled 6 melts of about 101 atoms (starting temperature 4000 to 4500 K) at 110 to 120 K/ps, with its pressure corrected to DFT's, to 45% of their starting temperature, and then to 300 K in a few ps. VASP, in r²SCAN+rVV10 without spin, then relaxed each glass's atoms and volume at 0 K. Springs kept the hot anions from pairing. So fast a quench leaves more disorder than a real glass has, and the composition may really crystallise or unmix.", "caution": "Some of these results are doubtful; see the notes after them.", "cell": "Number 2 of 6. One cell's values scatter about the glass's.", "atoms_in_the_cell": {"B": 23, "N": 5, "O": 59, "Si": 16}, "structure": {"method": "A learned potential's quench, last relaxed in r²SCAN+rVV10 by our DFT code.", "cubic_cell_side_angstrom": 10.799, "positions_angstrom": {"B": [[9.83, 0.68, 4.92], [6.32, 5.02, 6.67], [4.09, 7.3, 5.53], [10.32, 8.92, 0.84], [9.85, 9.76, 3.07], [0.52, 5.54, 7.87], [3.98, 3.75, 7.48], [2.07, 9.5, 4.96], [2.29, 4.98, 1.33], [2.88, 0.28, 6.67], [3.33, 5.5, 4.02], [0.53, 6.69, 1.66], [10.71, 8.34, 4.94], [7.42, 5.24, 4.53], [7.64, 0.99, 6.04], [2.43, 2.97, 9.41], [5.53, 4.55, 3.48], [10.79, 3.93, 9.4], [6.38, 9.11, 9.54], [6.17, 3.9, 8.47], [8.04, 10.47, 8.13], [1.21, 1.72, 5.56], [8.44, 7.98, 5.73]], "N": [[5.8, 6.1, 0.45], [7.01, 4.22, 9.38], [5.44, 3.93, 7.29], [5.29, 8.09, 5.58], [5.98, 8.88, 0.15]], "O": [[10.27, 5.89, 1.97], [10.34, 5.0, 8.69], [2.08, 5.1, 4.37], [1.78, 3.81, 1.75], [5.71, 8.5, 8.47], [1.18, 8.53, 5.35], [3.31, 0.28, 7.97], [1.42, 6.37, 8.44], [0.28, 1.76, 1.38], [0.9, 3.0, 5.32], [3.37, 7.01, 6.66], [5.82, 7.84, 2.69], [6.67, 1.41, 5.18], [6.56, 9.91, 4.07], [8.48, 5.36, 3.68], [10.1, 9.11, 10.3], [3.32, 5.03, 0.44], [8.97, 1.26, 5.79], [3.52, 10.2, 10.36], [1.24, 3.47, 8.96], [9.56, 0.93, 10.26], [0.61, 5.23, 6.55], [2.48, 2.24, 10.56], [6.15, 5.6, 4.1], [7.4, 4.79, 5.83], [2.67, 1.32, 2.22], [0.38, 0.7, 5.19], [6.11, 6.24, 7.2], [10.08, 3.44, 10.45], [9.38, 0.01, 3.82], [3.75, 6.76, 4.32], [8.46, 2.31, 1.51], [2.51, 8.63, 8.57], [0.39, 7.95, 1.2], [1.79, 6.18, 1.76], [8.04, 7.3, 1.59], [7.78, 7.77, 4.56], [6.41, 1.1, 2.46], [7.41, 9.95, 9.25], [2.39, 1.45, 6.18], [7.73, 8.28, 6.87], [4.16, 4.58, 3.37], [8.02, 4.83, 1.1], [2.89, 9.92, 5.97], [3.1, 4.14, 6.53], [6.37, 3.51, 3.19], [9.41, 10.42, 8.09], [3.92, 6.4, 9.13], [2.21, 9.95, 3.68], [7.28, 0.32, 7.18], [3.64, 7.73, 0.58], [4.17, 9.92, 1.99], [6.05, 3.23, 0.74], [10.34, 8.63, 3.66], [3.59, 3.18, 8.68], [4.39, 0.67, 4.07], [9.76, 9.81, 1.72], [1.05, 10.72, 9.25], [9.8, 7.91, 5.86]], "Si": [[1.82, 2.27, 1.25], [3.34, 0.08, 2.97], [4.32, 9.21, 0.56], [6.88, 2.54, 1.94], [2.82, 7.12, 8.17], [6.46, 7.55, 1.2], [1.68, 4.36, 5.73], [10.25, 10.49, 9.48], [6.17, 7.85, 7.06], [2.57, 10.15, 9.06], [8.68, 5.88, 2.13], [6.0, 0.61, 3.94], [4.16, 6.33, 10.73], [6.28, 8.34, 4.16], [9.74, 2.12, 0.53], [6.7, 4.63, 0.16]]}}, "density": {"method": "The volume that VASP's r²SCAN+rVV10 gave after the learned potential's quench.", "known_error": "It was 4% from the measured density (root mean square) in 45 oxide glasses and dense films.", "g_per_cm3": 2.26}, "thermal_conductivity": {"method": "Calculated by the harmonic theory of Allen and Feldman, in r²SCAN+rVV10 without spin, by our plane-wave PAW DFT code. That relaxed the cell's atoms again at its volume, to 0.003 eV/Å, and found its force constants by perturbation theory, at 500 eV and Γ. They were interpolated to 4×4×4 wavevectors, with the long-ranged forces of the Born charges. A mode's diffusivity sums its couplings to the others by the heat flux, and we gave that sum's delta function a Gaussian's standard deviation of 1.8 meV, which is four spacings of the lower half of the modes. The modes have Bose–Einstein statistics, and the structure is frozen at every temperature. Anharmonicity, the long free paths of sound waves, any electrons' heat and a film's interfaces are left out.", "known_error": "It usually reads low, and it failed its check on films. For about 55 bulk oxide glasses at room temperature, it gave a median 0.8 of the measured value, and 0.65 to 1.1 for eight in ten. About a quarter of those were measured as diffusivities, which we multiplied by our own heat capacities. For 19 oxide and nitride films the median was 0.8 too, but that range was 0.5 to 1.6, and it predicted the changes between one laboratory's films no better than assuming none. In–Zn and In–Ga–Zn oxides read 0.45 to 0.75, and no oxide of Hf or Zr could be checked. Other temperatures are nearly unchecked, and the cold values can be much lower still, as Si₃N₄'s was at 100 K.", "at_300_k_w_per_m_k": 0.789, "along_x_y_and_z_at_300_k_w_per_m_k": [0.803, 0.727, 0.836], "by_temperature_w_per_m_k": {"100 K": 0.368, "150 K": 0.517, "200 K": 0.63, "250 K": 0.718, "300 K": 0.789, "400 K": 0.894, "500 K": 0.966, "600 K": 1.02}}, "dielectric_response": {"method": "Perturbation theory in r²SCAN+rVV10 by our DFT code, on a shifted 2×2×2 mesh, with the ions' part from the harmonic modes at Γ. One soft mode can dominate that part in a cell.", "known_error": "These weren't themselves checked against measurements. In 356 oxide cells both constants were a median 2% above those of a method in VASP, whose static constant erred by about 25% against measured oxides. That one was 1.6 to 1.8 times too high for five of nine films with much La or Zr, and only 0.4 to 0.6 of the four highest measured constants, those of Nb₂O₅, SrTa₂O₆, LaLuO₃ and a bismuth borate.", "electronic_dielectric_constant": 2.38, "static_dielectric_constant": 4.07, "mean_born_charges_e": {"B": 2.22, "N": -1.84, "O": -1.61, "Si": 3.31}}, "notes_on_the_results": {"caution": ["In this cell, as last relaxed in r²SCAN+rVV10 by our DFT code, boron has only two neighbours within 2 Å at 1 of 23 sites. The learned potential's fast quench often leaves such atoms, which a real glass needn't have. In r²SCAN+rVV10, cells with them typically have a harmonic mode at 1,800 to 2,100 cm⁻¹, which cells without them lack."]}, "run_times": ["r²SCAN+rVV10 relaxation, perturbation theory with a field and Allen–Feldman sums in our DFT code (103 atoms): 394 s on 16 vCPUs (AMD EPYC)."]}